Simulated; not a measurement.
{"formula": "LiCaN", "space_group": "Pnma", "property": "Bader charges", "method": {"name": "r²SCAN, with Bader's analysis of the density", "program": "our DFT code", "known_error": "In our tests on over 100 crystals, our DFT code's and VASP's mean charges of an element differed by 0.01 e in the median, and by about 0.3 e at most, in perchlorates, where our DFT code's match a calculation with all the electrons."}, "notes": ["A Bader charge is not an oxidation state: in a salt it's usually smaller, and in an alloy it also counts how the atoms share the space.", "Our own script averages the atoms' charges, and gives any maximum of the density on a bond between two like atoms of a non-metal or metalloid to those atoms.", "The remaining notes are on the crystal's structure and ground state.", "The gap in r²SCAN is typically 20 to 30% too narrow, by our tests."], "values": {"mean_charges_e": {"Li": 0.84, "Ca": 1.38, "N": -2.22}, "mean_basin_volumes_Å3": {"Li": 3.3, "Ca": 14.3, "N": 24.8}}, "structure": {"cell": {"a": 8.453, "b": 3.643, "c": 5.507}, "sites": [["Li", "4c", 0.047, 0.25, 0.074], ["Ca", "4c", 0.156, 0.25, 0.5255], ["N", "4c", 0.4075, 0.25, 0.7393]], "relaxed_in": "r²SCAN", "starting_structure": "a calculated one from the Materials Project"}, "ground_state": {"method": "r²SCAN", "program": "our DFT code", "energy_above_hull_meV_per_atom": 0, "magnetic_order": "none"}, "run_times": {"this_property": ["Our DFT code, r²SCAN single point with Bader charges (12 atoms, 240 k-points): 11 s on 4 vCPUs (AMD EPYC)."]}}